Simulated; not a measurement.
{"formula": "Cs3KSe4", "space_group": "Immm", "property": "relaxed structure and formation energy", "method": {"name": "r²SCAN+rVV10", "program": "dft"}, "notes": ["A learned potential took the relaxation's first steps, and DFT finished it. No distortion of lower symmetry was looked for, except any that an order of spins or orbitals brings, so the crystal may be unstable against one.", "The hull is built from a list of measured and predicted phases of these elements, in the same method. Most of those were relaxed by a learned potential and then loosely by DFT, which in a few left the potential's cell as it was.", "A label such as Cs1 counts that element's sites, in the structure's order.", "The formation energy is relative to bcc Cs, bcc K and trigonal Se.", "Our list of phases has no other structure of this formula, so none was compared."], "caution": "Some of these results are doubtful; see the notes after them.", "values": {"formation_energy_eV_per_atom": -1.086, "energy_above_hull_meV_per_atom": 76, "cohesive_energy_eV_per_atom": 2.84, "band_gap_eV": 1.05, "gap_is_direct": false, "least_direct_gap_eV": 1.21, "density_g_per_cm3": 3.76, "volume_Å3_per_atom": 41.56, "magnetic_order": "none", "dimensions_of_bonding": 3, "is_polar": false, "nearest_neighbours_Å": {"Se–Se": 2.39, "K–Se": 3.16, "Cs–Se": 3.61}, "neighbours": {"Cs1": "8 Se at 3.77 Å", "Cs2": "6 Se (2 at 3.61 and 4 at 3.67 Å)", "K": "4 Se at 3.16 Å [KSe₄ square, angles 80 to 100°]", "Se": "1 Se at 2.39 Å, 1 K at 3.16 Å and 5 Cs (1 at 3.61, 2 at 3.67 and 2 at 3.77 Å)"}, "lowest_mixture_of_other_formulas": [{"formula": "Cs2Se2", "space_group": "Pbam", "share_of_atoms": 0.75, "formation_energy_eV_per_atom": -1.179, "structure_is_by_analogy": true}, {"formula": "K2Se2", "space_group": "P-62m", "share_of_atoms": 0.25, "formation_energy_eV_per_atom": -1.11, "structure_is_from": "the Materials Project"}], "energy_above_that_mixture_meV_per_atom": 76}, "structure": {"cell": {"a": 5.246, "b": 6.433, "c": 19.702}, "sites": [["Cs", "2a", 0, 0, 0], ["Cs", "4j", 0.5, 0, 0.2962], ["K", "2c", 0.5, 0.5, 0], ["Se", "8l", 0, 0.3143, 0.3766]], "relaxed_in": "r²SCAN+rVV10", "before_relaxation": {"source": "a calculated one from the Alexandria database", "space_group": "Immm", "cell": {"a": 5.436, "b": 6.578, "c": 19.842}, "sites": [["Cs", "2a", 0, 0, 0], ["Cs", "4j", 0.5, 0, 0.2974], ["K", "2c", 0.5, 0.5, 0], ["Se", "8l", 0, 0.3162, 0.376]]}}, "notes_on_the_results": {"notes": ["The relaxed crystal is itself among the listed phases, one from Alexandria.", "No moments survive from a start with parallel spins.", "The band gap is indirect, from a point near k = (0.17, 0, 0) to a point near k = (0, 0.5, 0). The least direct gap lies at a point near k = (0, 0.5, 0). Here k is in the reciprocal axes of the conventional cell.", "At its size, the gap in r²SCAN+rVV10 is typically 20 to 40% too narrow, by our tests, and can be under half the real one."], "on_the_method": {"known_error": "On compounds with a large volume per atom in our tests, it missed measured formation enthalpies by 0.06 eV per atom and volumes by 1.7% on average. Its competing phases and elements may have used any of our builds. Put on one zero, their energies agreed within 0.13 meV per atom in nine of ten, but about one magnetic run in fifty ended in another state."}}, "run_times": {"relaxation_and_ground_state": ["The learned potential PET-MAD, first guess at the structure, which DFT may not use (8 atoms): 10 s on 4 vCPUs (Intel Xeon).", "r²SCAN+rVV10 single point (8 atoms, 36 k-points, spin-polarised): 16 s on 4 vCPUs (Intel Xeon).", "r²SCAN+rVV10 relaxation (8 atoms, 36 k-points, 6 steps): 29 s on 4 vCPUs (Intel Xeon).", "r²SCAN+rVV10 relaxation (8 atoms, 144 k-points, 2 steps): 9 s on 16 vCPUs (Intel Xeon).", "r²SCAN+rVV10 single point with band energies (8 atoms, 36 k-points, bands at 62 k-points): 11 s on 16 vCPUs (Intel Xeon).", "r²SCAN+rVV10 single point with band energies (8 atoms, 36 k-points, bands at 29 k-points): 20 s on 4 vCPUs (Intel Xeon).", "Together these used 10 vCPU-minutes."]}}